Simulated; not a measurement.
{"formula": "ZnFeSi4O10", "space_group": "P4/ncc", "property": "Bader charges", "method": {"name": "r²SCAN+U (U = 2.5 eV on Fe), with Bader's analysis of the density", "program": "our DFT code", "known_error": "In our tests on over 100 crystals, our DFT code's and VASP's mean charges of an element differed by 0.01 e in the median, and by about 0.3 e at most, in perchlorates, where our DFT code's match a calculation with all the electrons."}, "notes": ["Sites are numbered by element in the order of the structure's list, and are given only where an element's atoms differ by 0.05 e or more.", "A Bader charge is not an oxidation state: in a salt it's usually smaller, and in an alloy it also counts how the atoms share the space.", "Our own script averages the atoms' charges, and gives any maximum of the density on a bond between two like atoms of a non-metal or metalloid to those atoms.", "The remaining notes are on the crystal's structure and ground state.", "In our tests on oxides, the gap in r²SCAN with a U missed measured ones by 0.5 eV on average, and was about as often too wide as too narrow.", "r²SCAN+U can choose the wrong magnetic order, or give one to a crystal that really has none."], "caution": "The crystal's structure or ground state is in some doubt; see the notes after the results.", "values": {"mean_charges_e": {"Zn": 1.42, "Fe": 1.48, "Si": 3.36, "O": -1.63}, "charges_of_unlike_sites_e": {"O1": -1.7, "O2": -1.7, "O3": -1.53}, "mean_basin_volumes_Å3": {"Zn": 9.6, "Fe": 14.2, "Si": 2.7, "O": 15.8}}, "structure": {"origin_choice": 2, "cell": {"a": 7.228, "c": 14.781}, "sites": [["Zn", "4b", 0.75, 0.25, 0], ["Fe", "4c", 0.25, 0.25, 0.0658], ["Si", "16g", 0.0135, 0.5941, 0.145], ["O", "8f", 0.5649, 0.4351, 0.25], ["O", "16g", 0.0024, 0.1862, 0.8737], ["O", "16g", 0.0213, 0.6666, 0.4255]], "relaxed_in": "r²SCAN+U (U = 2.5 eV on Fe)", "starting_structure": "a calculated one from the Materials Project"}, "ground_state": {"method": "r²SCAN+U", "program": "our DFT code", "energy_above_hull_meV_per_atom": 60, "magnetic_order": "antiferromagnetic", "kind_of_order_is_decided_in_this_method": false}, "notes_on_the_results": {"notes": ["The remaining notes are on the crystal's structure and ground state.", "The magnetic order is undecided, since the lowest states are too close to rank with confidence.", "The gap depends on the order: in r²SCAN+U and on the same k-points, another state, with a net moment of 2.0 μB per formula unit, has a gap that is 0.09 eV narrower."]}, "run_times": {"this_property": ["Our DFT code, r²SCAN+U single point with Bader charges (64 atoms, 75 k-points, spin-polarised): 1.8 min on 16 vCPUs (Intel Xeon)."]}}